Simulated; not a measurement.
{"formula": "Ag2HgGeS4", "space_group": "I-42m", "property": "vacancy", "of": {"defect": "Hg vacancy", "ends_as": "Ag on Hg's site beside a vacancy of Ag", "charge": 0}, "method": {"name": "r²SCAN supercell, relaxed in a fixed cell", "program": "dft", "known_error": "In 25 pure metals the vacancy's energy was 0.3 eV from the measured one on average and up to 1.1 eV off, and five vacancies other than O's in compounds with a gap were 0.2 to 1.1 eV too low; no alloy or metallic compound was checked, and of magnetic compounds only two oxides, whose O vacancies were 0.3 and 0.9 eV too high."}, "notes": ["It is in a supercell of 64 atoms that repeats every 11.3 Å.", "In the compound the chemical potential of Hg is at most its element's, and wherever it is lower, the vacancy costs less by as much.", "This functional tends to spread holes that may really be localised, with a distortion and a deep level, and no starting structure was made to localise a single one.", "Only the neutral defect was calculated, though in a crystal with a gap a charged one may cost less.", "The values leave out spin–orbit coupling.", "The remaining notes are on the crystal's structure and ground state.", "r²SCAN puts Cu's and Ag's filled d levels too high, so such a compound's gap is typically 0.6 to 1.1 eV too narrow, and can close."], "caution": "Some of these results are doubtful; see the notes after them.", "structure": {"cell": {"a": 5.627, "c": 11.701}, "sites": [["Ag", "4d", 0, 0.5, 0.25], ["Hg", "2a", 0, 0, 0], ["Ge", "2b", 0, 0, 0.5], ["S", "8i", 0.2232, 0.2232, 0.3837]], "relaxed_in": "r²SCAN", "starting_structure": "a calculated one from the Alexandria database"}, "values": {"formation_energy_with_its_atom_put_in_its_element_eV": 1.36, "the_same_with_no_atom_moved_eV": 2.22, "element_as": "solid Hg (space group R-3m)", "change_of_net_moment_muB": 0.0}, "ground_state": {"method": "r²SCAN", "program": "dft", "energy_above_hull_meV_per_atom": 11, "magnetic_order": "none"}, "notes_on_the_results": {"notes": ["Relaxing moves the nearest atoms: 4 S by between 0.10 Å inwards and 0.07 Å outwards. One Ag atom moves into the empty site and leaves its own, so the defect is an antisite beside a vacancy of Ag. The distances that shorten by 0.4 Å or more, to under 3.6 Å, are 1 Ag–S from 4.90 to 2.57 Å, 1 Ag–S from 4.73 to 2.58 Å and 1 Ag–S from 6.32 to 2.58 Å.", "The crystal's gap in r²SCAN is 0.55 eV, and the vacancy leaves 2.0 holes in the valence band or near it. Electrons or holes crowd the band of so small a cell, and an estimate of that, 0.19 eV, has been taken off the energy. Even so, the vacancy's energy can lie 0.5 eV from a lone one's.", "A learned potential (PET-OMat) gave DFT its first guess, and found no other low minimum by pushing the atoms around this vacancy. Two further starting structures for DFT had a new bond between two of the vacancy's anions. Those gave no clearly lower form. The potential also relaxed nearby atoms of other elements into the empty site. Only its lowest result was a further starting structure for DFT, with one Ag moved in from 4.1 Å away. That led to the lowest form. No run began with a new bond between the anions around the site that the Ag left, which might lower the form with the moved Ag. A form with the site still empty could persist behind a barrier, which wasn't calculated. Such a search can miss a still lower form. Also relaxed: the same site from its first guess, 0.39 eV higher (its largest move is S's 0.24 Å); the same site from a starting structure with bonded anions, 0.80 eV higher (its largest move is S's 1.03 Å and its shortest new contact is S–S at 2.08 Å); the same site from a starting structure with bonded anions, 2.65 eV higher (its largest move is S's 1.19 Å and its shortest new contact is S–S at 2.04 Å). Part of that comparison is only on the relaxation's coarser k-points. A hybrid might put the form with bonded anions lowest, since a functional without exact exchange favours holes that are spread out. HSE with 34.5% exact exchange and spin–orbit coupling puts the Te–Te pair of CdTe's Cd vacancy 0.52 eV under the tetrahedral form (Kavanagh et al., arXiv:2103.00984).", "The remaining notes are on the crystal's structure and ground state.", "The crystal lies 11 meV per atom above another structure of this formula, one from the Materials Project in space group Pc."]}, "run_times": {"this_property": ["The learned potential PET-OMat, relaxations of a supercell with a vacancy (63 atoms, 1 defect position): 32 s on 16 vCPUs (AMD EPYC).", "r²SCAN relaxation in a fixed cell, 4 runs (63 atoms, 9 k-points): from 27 s (5 steps) to 2.1 min (spin-polarised, 8 steps) on 16 vCPUs (AMD EPYC), summing to 4.5 min.", "r²SCAN single point, 7 runs (63 atoms): from 37 s to 51 s (both of those: 9 k-points, spin-polarised) on 16 vCPUs (AMD EPYC), summing to 5.2 min.", "r²SCAN single point, 2 runs: 6 s (8 atoms, 72 k-points) and 48 s (63 atoms, 9 k-points) on 4 vCPUs (AMD EPYC).", "r²SCAN relaxation in a fixed cell, 2 runs (9 k-points): 53 s (63 atoms, 4 steps) and 63 s (64 atoms, 6 steps) on 16 vCPUs (Intel Xeon).", "r²SCAN single point, 4 runs (63 atoms, 9 k-points, spin-polarised): 5.5 to 22 min each on 4 vCPUs (Intel Xeon), summing to 42 min.", "r²SCAN single point, 2 runs (32 k-points): 76 s (63 atoms) and 2.0 min (64 atoms) on 16 vCPUs (Intel Xeon).", "Together these used 6.9 vCPU-hours.", "Its runs, timed or not, include those on the perfect crystal, but not any shared ones behind its element's energy.", "Besides those, the learned potential PET-OMat, relaxations with an atom of another element moved into the empty site: 3 min on 16 vCPUs (Intel Xeon), for 64 vacancies at once."]}}